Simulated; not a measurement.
{"formula": "ScZrPd", "space_group": "Cmcm", "property": "relaxed structure and formation energy", "method": {"name": "r²SCAN", "program": "dft", "known_error": "On alloys and other crystals with few anions or none in our tests, it missed measured formation enthalpies by 0.05 eV per atom and volumes by 1.5% on average. Its competing phases and elements may have used any of our builds. Put on one zero, their energies agreed within 0.13 meV per atom in nine of ten, but about one magnetic run in fifty ended in another state."}, "notes": ["A learned potential took the relaxation's first steps, and DFT finished it. No distortion of lower symmetry was looked for, except any that an order of spins or orbitals brings, so the crystal may be unstable against one.", "The hull is built from a list of measured and predicted phases of these elements, in the same method. Most of those were relaxed by a learned potential and then loosely by DFT, which in a few left the potential's cell as it was.", "In our tests the cohesive energies of 22 transition metals missed by 0.4 eV per atom on average, and a compound carries its elements' errors in proportion.", "The states at the Fermi level are averaged over about 0.1 eV.", "The formation energy is relative to hcp Sc (ferromagnetic in r²SCAN, unlike the real metal; the moments lower that metal by about 40 meV per Sc atom), ω-Zr (lower in r²SCAN than its usual form) and fcc Pd (ferromagnetic in r²SCAN, unlike the real metal; the moments lower that metal by about 10 meV per Pd atom).", "Our list of phases has no other structure of this formula, so none was compared."], "values": {"formation_energy_eV_per_atom": -0.532, "energy_above_hull_meV_per_atom": 73, "cohesive_energy_eV_per_atom": 5.14, "band_gap_eV": 0.0, "states_at_fermi_level_per_eV_per_atom": 0.74, "unenhanced_sommerfeld_coefficient_mJ_per_K2_per_mol_of_atoms": 1.74, "density_g_per_cm3": 6.9, "volume_Å3_per_atom": 19.47, "magnetic_order": "none", "dimensions_of_bonding": 3, "is_polar": false, "nearest_neighbours_Å": {"Sc–Pd": 2.83, "Zr–Pd": 2.91}, "neighbours": {"Sc": "6 Pd (2 at 2.83 and 4 at 2.90 Å), 4 Zr (2 at 3.17 and 2 at 3.32 Å) and 4 Sc (2 at 3.19 and 2 at 3.48 Å)", "Zr": "2 Pd at 2.91 Å, 6 Zr (4 at 2.91 and 2 at 3.48 Å) and 4 Sc (2 at 3.17 and 2 at 3.32 Å)", "Pd": "6 Sc (2 at 2.83 and 4 at 2.90 Å), 2 Zr at 2.91 Å and 2 Pd at 3.25 Å"}, "lowest_mixture_of_other_formulas": [{"formula": "ScPd", "space_group": "Pm-3m", "share_of_atoms": 0.667, "formation_energy_eV_per_atom": -0.908, "structure_is_from": "the Materials Project"}, {"formula": "Zr", "share_of_atoms": 0.333}], "energy_above_that_mixture_meV_per_atom": 73}, "structure": {"cell": {"a": 3.484, "b": 14.448, "c": 4.64}, "sites": [["Sc", "4c", 0, 0.076, 0.25], ["Zr", "4c", 0, 0.7597, 0.25], ["Pd", "4c", 0, 0.4212, 0.25]], "relaxed_in": "r²SCAN", "before_relaxation": {"source": "a calculated one from the Alexandria database", "space_group": "Cmcm", "cell": {"a": 3.517, "b": 14.47, "c": 4.638}, "sites": [["Sc", "4c", 0, 0.0766, 0.25], ["Zr", "4c", 0, 0.7588, 0.25], ["Pd", "4c", 0, 0.4212, 0.25]]}}, "notes_on_the_results": {"notes": ["No lower state came from starting with parallel or opposed spins. The first, coarse run had moments, which died in the relaxation."]}, "run_times": {"relaxation_and_ground_state": ["The learned potential PET-MAD, first guess at the structure, which DFT may not use (6 atoms): 11 s on 4 vCPUs (Intel Xeon).", "r²SCAN single point, 8 runs: from 14 s (6 atoms, 288 k-points, light settings) to 92 s (12 atoms, 144 k-points, spin-polarised, light settings) on 4 vCPUs (Intel Xeon), summing to 4.4 min.", "r²SCAN single point, 3 runs (12 atoms, 144 k-points, spin-polarised, light settings): 10 to 34 s each on 16 vCPUs, summing to 66 s.", "r²SCAN relaxation, 2 runs (6 atoms, 360 k-points, spin-polarised, 7 steps): 12 to 25 s each on 16 vCPUs.", "r²SCAN single point with band energies (6 atoms, 450 k-points, bands at 334 k-points): 5 s on 16 vCPUs (AMD EPYC).", "Together these used 47 vCPU-minutes."]}}